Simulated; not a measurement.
{"title": "an adsorbed RuO₃ taking Cl from the terrace, and leaving as RuO₃Cl, on Ru(10-10) with 6 Cl on the cell's terrace", "sort": "a metal adatom's uptake of a ligand, and its desorption", "process": "chemical etching, by neutral molecules or atoms in a vacuum, with no ions, light or solvent", "equation": "*RuO₃ + *Cl → RuO₃Cl(g)", "notation": "A star marks an atom or group that is bound to the metal, and (g) one molecule in the gas. The adatom is written with every ligand that touches it, whether or not that also touches the terrace.", "surface": "Ru(10-10), with one Ru adatom as *RuO₃, and 6 further Cl on the terrace in each cell (6.5 per nm²). A learned potential relaxed 240 arrangements, and DFT 3 of the lowest that have just those ligands on the adatom, a further Cl near it and a whole terrace. The lowest that kept those ligands and the terrace in DFT is used, and another form may be lower.", "series": [{"series": "A metal's adatom takes a ligand from the terrace and desorbs (the element that it takes: Cl; the atoms of that element that it already has: 0; its other ligands, which are O atoms: 3; the atoms of that element on the cell's terrace: 6)", "what_changes": "the metal and its face", "here": "Ru on Ru(10-10)"}, {"series": "A metal's adatom takes a ligand from the terrace and desorbs (the metal and its face: Ru on Ru(10-10); the element that it takes: Cl; the atoms of that element that it already has: 0; the atoms of that element on the cell's terrace: 6)", "what_changes": "its other ligands, which are O atoms", "here": 3}, {"series": "A metal's adatom takes a ligand from the terrace and desorbs (the metal and its face: Ru on Ru(10-10); the element that it takes: Cl; the atoms of that element that it already has: 0; its other ligands, which are O atoms: 3)", "what_changes": "the atoms of that element on the cell's terrace", "here": 6}], "method": {"slab": "The slab was cut from the bulk crystal, with 8 atomic layers. The lowest 4 are held at the bulk's places. For this record DFT relaxed all but the 32 held atoms of the slab's 74 (Ru₆₅O₃Cl₆), in a periodic cell of 10.79 by 10.07 Å at 122° (0.92 nm²) that is 22.5 Å high.", "dft": "Plane-wave PAW DFT, with a cutoff of 540 eV (around which the plane waves fade out), a 3×3 mesh of k-points centred on Γ, Gaussian smearing of 0.2 eV and a dipole correction. Each gas is one molecule in a box, at the same cutoff. Structures were converged on r²SCAN+rVV10's own forces, to 0.03 eV/Å unless a doubt says otherwise, by our optimiser, in which a learned potential only chooses the next point. Each energy is then a single point with a search for lower electronic states, magnetic ones included. The values in rev-vdW-DF2 and RPBE are such single points on r²SCAN+rVV10's structures, and not those methods' own minima or saddles. RPBE has no dispersion term, so can put a state that dispersion binds, as it does a large adsorbed molecule, far too high.", "search": "Paths were searched with the potential PET-MAD (PET-MAD-S 1.6, learned from r²SCAN without spin), with D3(BJ) added. From 8 choices of reacting atoms it relaxed 388 poses with the bonds half made, tried to climb from 24 of them to saddles, and drove the bonds from 40 other starts, and found 53 paths, repeats included. The choices were of these sorts: with Cl pulled along the terrace; with Cl pulled off the terrace. 4 of the lowest paths were then tried in DFT. Each saddle has a negative curvature in DFT, and was followed down on both sides. A lower path, or another reaction altogether, may exist. Beside those counts, a second search from 53 new starts, with another learned potential, offered DFT two further paths. DFT's choice at that stage came from it. A further search with the first potential set a terrace's Cl down all around the group, and pulled it in from 6 places where it came to rest. That gave no path, or none that looked clearly better, for DFT to follow. The path from those searches leaves out a move of over 1 Å on the terrace. So a learned potential tried 162 hops, turns and uptakes, in search of a whole route, with any minima that the terrace's symmetry or an exchange of like atoms relates taken as one. DFT sized 5 routes, by a few steps of relaxation at new minima, and across the proposed modes of new saddles. The record gives the best that DFT then followed, with each saddle converged and followed down on both sides, and from intermediate 1 on it's the earlier path. ", "zero_point_terms": "They are harmonic, from the vibrations of 14 atoms at and around the reacting bonds, with all the others held.", "warnings": "The optimiser's points go through the program's interface for dynamics, which can warn of a trajectory's energy whenever the search jumps to an unrelated structure. A real change of electronic state at a given structure shows against its single point, and is then listed as a doubt."}, "known_errors": ["This sort of step hasn't been checked against measurements. In a related check of 14 measured bonds of H, O, Cl and I atoms to metals, r²SCAN+rVV10 overbound by a mean 12% (28% in the four with a halogen), where RPBE erred by 5%.", "In 25 such steps whose site and path were searched again, from other seeds and harder, the barrier moved by a mean 0.09 eV (16%). It fell by 0.1 to 0.2 eV in four, and rose by 0.1 to 0.5 eV in six. ", "Energies are electronic ones, extrapolated to no smearing, with no zero-point, thermal or entropy terms and no spin–orbit coupling. They hold for this slab and coverage, and the slab's size wasn't varied for this case.", "The adatom stands for one that a step edge, an ion or earlier etching has supplied, and the cost of making it isn't included. Real metals often etch through a thicker reacted layer, or as dimers and trimers, which weren't calculated."], "doubts": ["The leaving molecule has an open shell, for which semilocal DFT without spin–orbit coupling is less sure. That bears only on the energies to the gas.", "Some of these results are doubtful; see the notes after them."], "reacting_bonds": {"mechanism_searched": "The adatom binds one more Cl, which may also stay bound to the terrace. The path ends at the adsorbed RuO₃Cl, if that has a minimum, and the desorption is then given only as an energy.", "bonds_to_form": ["Ru65–Cl70"], "bonds_free_to_break_or_stay": ["Ru52–Cl70", "Ru57–Cl70", "Ru63–Cl70"]}, "outcome": "Two saddles were found on the path. The step's largest rise is from the path's end to the products apart. The barrier's saddle is that of a move before the uptake, with the new bond's atoms still 3.7 Å apart. The new bond forms over another saddle than the barrier's, which r²SCAN+rVV10 puts at +0.37 eV from the surface before the step. At the path's end the new ligand is on 2 terrace atoms.", "values": [{"quantity": "barrier", "definition": "The energy of saddle 1 less that of the surface before the step. It's the path's largest rise from a minimum to a later saddle.", "eV": {"r²SCAN+rVV10": 0.55, "rev-vdW-DF2": 0.54, "RPBE": 0.79}, "agreement": "The slab's 2 methods with dispersion span 0.01 eV, or 2% of r²SCAN+rVV10's value.", "zero_point_term_to_add_eV": {"r²SCAN+rVV10": -0.01}}, {"quantity": "reverse barrier", "definition": "The energy of saddle 1 less that of the path's end. It's the largest such rise on the way back from the path's end, from a minimum that has the new bond, and before any clearly lower one that lacks it.", "eV": {"r²SCAN+rVV10": 1.17, "rev-vdW-DF2": 1.06, "RPBE": 1.1}, "agreement": "The slab's 2 methods with dispersion span 0.11 eV, or 9% of r²SCAN+rVV10's value.", "zero_point_term_to_add_eV": {"r²SCAN+rVV10": -0.03}}, {"quantity": "largest rise", "definition": "Each method's own largest rise from one state to a later one, between the reactants and the products, among the states that it calculated. In r²SCAN+rVV10 it's from the path's end to the products apart.", "eV": {"r²SCAN+rVV10": 6.32, "rev-vdW-DF2": 5.64, "RPBE": 2.95}, "agreement": "The slab's 2 methods with dispersion span 0.68 eV, or 11% of r²SCAN+rVV10's value.", "zero_point_term_to_add_eV": {"r²SCAN+rVV10": -0.05}}, {"quantity": "reaction energy", "definition": "The energy of the products apart less that of the surface before the step. It's negative where the step releases energy. The surface after is the lowest of 3 relaxed forms.", "eV": {"r²SCAN+rVV10": 5.7, "rev-vdW-DF2": 5.13, "RPBE": 2.64}, "agreement": "The slab's 2 methods with dispersion agree on the sign, and span 0.57 eV, or 10% of r²SCAN+rVV10's value. RPBE, without dispersion, has the same sign as r²SCAN+rVV10.", "zero_point_term_to_add_eV": {"r²SCAN+rVV10": -0.03}}, {"quantity": "reaction energy before anything leaves", "definition": "The energy of the path's end less that of the surface before the step. The path's end may not be the adsorbed product's lowest form.", "eV": {"r²SCAN+rVV10": -0.62, "rev-vdW-DF2": -0.52, "RPBE": -0.31}, "agreement": "The slab's 2 methods with dispersion agree on the sign, and span 0.10 eV, or 16% of r²SCAN+rVV10's value. RPBE, without dispersion, has the same sign as r²SCAN+rVV10.", "zero_point_term_to_add_eV": {"r²SCAN+rVV10": 0.02}}, {"quantity": "desorption energy of what leaves", "definition": "The energy of the products apart less that of the path's end. It includes the surface's relaxation afterwards, and no barrier to it was searched for. The path's end may not be the adsorbed product's lowest form.", "eV": {"r²SCAN+rVV10": 6.32, "rev-vdW-DF2": 5.64, "RPBE": 2.95}, "agreement": "The slab's 2 methods with dispersion agree on the sign, and span 0.68 eV, or 11% of r²SCAN+rVV10's value. RPBE, without dispersion, has the same sign as r²SCAN+rVV10.", "zero_point_term_to_add_eV": {"r²SCAN+rVV10": -0.05}}, {"quantity": "reaction energy to the lowest adsorbed product found", "definition": "The energy of the lowest adsorbed product of a separate search, to which no path was calculated, less that of the surface before the step. In it the adatom is on 4 terrace atoms, and has O at 2.01 Å (on 2 terrace atoms), O at 2.03 Å (on 2 terrace atoms), O at 2.04 Å (on 2 terrace atoms) and Cl at 2.37 Å (on 1 terrace atom).", "eV": {"r²SCAN+rVV10": -0.89, "rev-vdW-DF2": -0.77, "RPBE": -0.52}, "agreement": "The slab's 2 methods with dispersion agree on the sign, and span 0.12 eV, or 13% of r²SCAN+rVV10's value. RPBE, without dispersion, has the same sign as r²SCAN+rVV10."}, {"quantity": "desorption energy from the lowest adsorbed product found", "definition": "The energy of the products apart less that of this adsorbed product. No barrier to it was searched for.", "eV": {"r²SCAN+rVV10": 6.58, "rev-vdW-DF2": 5.89, "RPBE": 3.16}, "agreement": "The slab's 2 methods with dispersion agree on the sign, and span 0.69 eV, or 10% of r²SCAN+rVV10's value. RPBE, without dispersion, has the same sign as r²SCAN+rVV10."}], "rate_constants": {"about": "log₁₀ of rates in s⁻¹ over one saddle at one site, by harmonic transition-state theory. Each takes its method's energies, and r²SCAN+rVV10's quantum vibrations of the atoms that the zero-point terms cover, with those under 50 cm⁻¹ raised to that. The spread is that of the methods with dispersion. It isn't the whole error, since tunnelling, other paths, anharmonic motion and the other atoms' entropy are left out. None is given where a barrier is too low for the theory, or from a molecule that the method binds by under 3kT. They haven't been checked against measurements, and aren't rates of growth or etching.", "tables": [{"of": "From the surface before the step over saddle 1. The products lie above this saddle, so the whole step can be far slower.", "rates": [{"celsius": 25, "log10_per_second": {"r²SCAN+rVV10": 3.0, "rev-vdW-DF2": 3.2, "RPBE": -1.0}, "spread_in_decades": 0.2}, {"celsius": 250, "log10_per_second": {"r²SCAN+rVV10": 7.0, "rev-vdW-DF2": 7.1, "RPBE": 4.7}, "spread_in_decades": 0.1}, {"celsius": 600, "log10_per_second": {"r²SCAN+rVV10": 9.1, "rev-vdW-DF2": 9.2, "RPBE": 7.8}, "spread_in_decades": 0.1}]}, {"of": "Backwards from the path's end over saddle 1.", "rates": [{"celsius": 25, "log10_per_second": {"r²SCAN+rVV10": -6.5, "rev-vdW-DF2": -4.6, "RPBE": -5.3}, "spread_in_decades": 1.9}, {"celsius": 250, "log10_per_second": {"r²SCAN+rVV10": 2.0, "rev-vdW-DF2": 3.1, "RPBE": 2.7}, "spread_in_decades": 1.1}, {"celsius": 600, "log10_per_second": {"r²SCAN+rVV10": 6.5, "rev-vdW-DF2": 7.2, "RPBE": 6.9}, "spread_in_decades": 0.7}]}]}, "notes": ["In the surface after the step the other adsorbed Cl atoms are in the lowest arrangement that was relaxed for this record, so the energies to the gas include their rearranging.", "In rev-vdW-DF2 the atoms' moments differ much from r²SCAN+rVV10's in the surface before the step, the surface after the step, saddle 1, saddle 2 and the path's end.", "In RPBE the atoms' moments differ much from r²SCAN+rVV10's in the surface before the step, the surface after the step, saddle 1, saddle 2 and the path's end."], "states": {"about": "All of these are r²SCAN+rVV10's, unless a key names another method. An atom's number is its place in the cell, and a bonded neighbour is any atom within about 1.3 times the sum of the covalent radii, which at a saddle can be a mere contact. Energies count from the surface before the step, with any arriving gas far away. An imaginary wavenumber is from DFT's curvature along a direction that the optimiser's model gave, so its size is a lower limit. Atoms' moments are Hirshfeld's. Where a molecule has no bound empty level, its LUMO is a state of its box. A d band's centre is taken from 10 eV below the Fermi level to 5 eV above. The dipole is the whole cell's, and is positive where its positive end is on top.", "in_order": [{"state": "the surface before the step", "is": "a minimum", "energy_eV": 0.0, "lengths_Å": {"Ru65–Cl70": 3.67, "Ru52–Cl70": 2.51, "Ru57–Cl70": 2.43, "Ru63–Cl70": 2.45}, "bonded_neighbours_Å": {"Ru52": "Cl70 2.51, 10 Ru at 2.62 to 2.72", "Ru57": "Cl70 2.43, Cl72 2.43, 8 Ru at 2.61 to 2.75", "Ru63": "O68 1.99, Cl70 2.45, 9 Ru at 2.53 to 2.73", "Ru65": "O66 1.70, O68 2.10, O67 2.11, Ru62 2.53, Ru63 2.53, Ru55 2.64, Ru49 2.64", "Cl70": "Ru57 2.43, Ru63 2.45, Ru52 2.51"}, "bader_charges_e": {"Ru52": 0.14, "Ru57": 0.26, "Ru63": 0.37, "Ru65": 1.07, "Cl70": -0.42}, "moments_muB": {"cell": 0.13, "Ru52": 0.0, "Ru57": -0.02, "Ru63": 0.02, "Ru65": -0.02, "Cl70": 0.0}, "work_function_eV": 5.65, "d_band_centres_from_the_fermi_level_eV": {"Ru52": -2.09, "Ru57": -2.01, "Ru63": -2.15, "Ru65": -1.81}, "cell's_moment_by_method_muB": {"r²SCAN+rVV10": 0.1, "rev-vdW-DF2": 0.0, "RPBE": 0.0}, "dipole_e_Å": -0.39}, {"state": "the path's start", "is": "a minimum", "energy_eV": 0.0, "lengths_Å": {"Ru65–Cl70": 3.67, "Ru52–Cl70": 2.51, "Ru57–Cl70": 2.43, "Ru63–Cl70": 2.45}}, {"state": "saddle 1", "is": "a saddle", "energy_eV": 0.55, "lengths_Å": {"Ru65–Cl70": 3.69, "Ru52–Cl70": 2.53, "Ru57–Cl70": 2.44, "Ru63–Cl70": 2.46}, "angles_deg": {"Ru52–Cl70–Ru65": 105, "Ru57–Cl70–Ru65": 72, "Ru63–Cl70–Ru65": 44}, "imaginary_wavenumber_per_cm": 179, "bonded_neighbours_Å": {"Ru52": "Cl70 2.53, 10 Ru at 2.61 to 2.74", "Ru57": "Cl72 2.41, Cl70 2.44, 8 Ru at 2.60 to 2.76", "Ru63": "O68 1.99, Cl70 2.46, 9 Ru at 2.55 to 2.70", "Ru65": "O66 1.77, O67 2.03, O68 2.05, Ru63 2.55, Ru62 2.56, Ru55 2.58, Ru49 2.63", "Cl70": "Ru57 2.44, Ru63 2.46, Ru52 2.53"}, "bader_charges_e": {"Ru52": 0.13, "Ru57": 0.25, "Ru63": 0.35, "Ru65": 1.04, "Cl70": -0.44}, "moments_muB": {"cell": 0.54, "Ru52": -0.02, "Ru57": -0.06, "Ru63": -0.01, "Ru65": 0.41, "Cl70": 0.0}, "work_function_eV": 5.21, "dipole_e_Å": -0.17}, {"state": "intermediate 1", "is": "a minimum", "energy_eV": 0.26, "lengths_Å": {"Ru65–Cl70": 3.75, "Ru52–Cl70": 2.51, "Ru57–Cl70": 2.44, "Ru63–Cl70": 2.47}, "other_bonds_since_the_reactants": "Ru60–O66 formed, and Ru53–Cl71 parted"}, {"state": "saddle 2", "is": "a saddle", "energy_eV": 0.37, "lengths_Å": {"Ru65–Cl70": 3.09, "Ru52–Cl70": 3.23, "Ru57–Cl70": 2.44, "Ru63–Cl70": 2.44}, "angles_deg": {"Ru52–Cl70–Ru65": 105, "Ru57–Cl70–Ru65": 84, "Ru63–Cl70–Ru65": 54}, "imaginary_wavenumber_per_cm": 69, "bonded_neighbours_Å": {"Ru52": "10 Ru at 2.60 to 2.90", "Ru57": "Cl70 2.44, Cl72 2.47, 8 Ru at 2.61 to 2.80", "Ru63": "O68 2.00, Cl70 2.44, 9 Ru at 2.55 to 2.74", "Ru65": "O66 1.85, O67 2.02, O68 2.06, Ru63 2.55, Ru55 2.57, Ru62 2.57, Ru49 2.60", "Cl70": "Ru63 2.44, Ru57 2.44"}, "bader_charges_e": {"Ru52": 0.05, "Ru57": 0.26, "Ru63": 0.39, "Ru65": 0.99, "Cl70": -0.46}, "moments_muB": {"cell": 0.48, "Ru52": 0.03, "Ru57": -0.01, "Ru63": 0.01, "Ru65": 0.04, "Cl70": 0.0}, "work_function_eV": 5.26, "dipole_e_Å": -0.2, "other_bonds_since_the_reactants": "Ru60–O66 formed, and Ru53–Cl71 parted"}, {"state": "the path's end", "is": "a minimum", "energy_eV": -0.62, "lengths_Å": {"Ru65–Cl70": 2.34, "Ru52–Cl70": 4.01, "Ru57–Cl70": 2.77, "Ru63–Cl70": 2.59}, "bonded_neighbours_Å": {"Ru52": "10 Ru at 2.60 to 2.76, Cl69 2.62", "Ru57": "Cl69 2.48, Cl72 2.52, Cl70 2.77, 8 Ru at 2.62 to 2.75", "Ru63": "O68 2.05, Cl70 2.59, 9 Ru at 2.59 to 2.74", "Ru65": "O66 1.97, O67 2.07, O68 2.07, Cl70 2.34, Ru62 2.50, Ru55 2.58, Ru63 2.59, Ru49 2.65", "Cl70": "Ru65 2.34, Ru63 2.59, Ru57 2.77"}, "bader_charges_e": {"Ru52": 0.11, "Ru57": 0.28, "Ru63": 0.34, "Ru65": 0.97, "Cl70": -0.46}, "moments_muB": {"cell": -0.2, "Ru52": -0.04, "Ru57": -0.06, "Ru63": 0.02, "Ru65": 0.02, "Cl70": 0.0}, "work_function_eV": 5.21, "dipole_e_Å": -0.17, "other_bonds_since_the_reactants": "Ru52–Cl69, Ru57–Cl69, Ru60–O66 and Ru62–O66 formed, and Ru62–Cl69 parted"}, {"state": "the surface after the step", "is": "a minimum", "bonded_neighbours_Å": {"Ru52": "Cl72 2.53, 10 Ru at 2.61 to 2.70", "Ru57": "Cl74 2.43, Cl72 2.46, 8 Ru at 2.61 to 2.75", "Ru63": "Cl72 2.43, 8 Ru at 2.55 to 2.68"}, "bader_charges_e": {"Ru52": 0.12, "Ru57": 0.23, "Ru63": 0.11}, "moments_muB": {"cell": 0.0, "Ru52": 0.03, "Ru57": -0.12, "Ru63": 0.43}, "work_function_eV": 5.16, "cell's_moment_by_method_muB": {"r²SCAN+rVV10": 0.0, "rev-vdW-DF2": 0.0, "RPBE": 0.0}, "dipole_e_Å": -0.14}, {"state": "the leaving gas", "is": "a molecule of RuO₃Cl", "lengths_Å": {"Ru65–Cl70": 2.2}, "bonded_neighbours_Å": {"Ru65": "O66 1.68, O67 1.68, O68 1.71, Cl70 2.20", "Cl70": "Ru65 2.20"}, "bader_charges_e": {"Ru65": 2.12, "Cl70": -0.33}, "moments_muB": {"molecule": 1.0, "Ru65": 0.45, "O68": 0.43}, "homo_lumo_gap_eV": {"r²SCAN+rVV10": 0.74}}]}, "structures": {"about": "Positions in Å of the reacting groups and the atoms that hold them, with the vacuum along +z. The minima and saddles are r²SCAN+rVV10's. The slab is periodic in its plane, so two bonded atoms may be printed a cell apart.", "the path's start": "Ru49 4.02 5.33 12.96; Ru52 4.03 9.55 12.99; Ru55 1.37 5.30 12.96; Ru57 5.37 7.43 13.75; Ru60 0.02 3.20 13.75; Ru61 0.02 7.39 13.82; Ru62 2.68 3.23 13.81; Ru63 2.71 7.40 13.81; Ru64 5.37 3.24 13.82; Ru65 2.70 5.31 15.24; O66 2.69 5.30 16.93; O67 4.02 3.68 15.21; O68 1.37 6.95 15.21; Cl70 4.09 8.70 15.36", "saddle 1": "Ru49 4.02 5.32 12.94; Ru52 4.05 9.56 13.00; Ru55 1.37 5.30 12.94; Ru57 5.36 7.41 13.76; Ru60 0.06 3.24 13.85; Ru61 0.04 7.38 13.82; Ru62 2.74 3.18 13.75; Ru63 2.71 7.43 13.76; Ru64 5.36 3.27 13.82; Ru65 2.64 5.31 15.18; O66 1.24 4.42 15.81; O67 3.96 3.77 15.26; O68 1.45 6.98 15.23; Cl70 4.07 8.70 15.37", "saddle 2": "Ru49 4.01 5.32 12.96; Ru52 4.07 9.56 12.95; Ru55 1.39 5.32 12.91; Ru57 5.35 7.43 13.78; Ru60 0.07 3.38 14.00; Ru61 0.00 7.33 13.81; Ru62 2.74 3.16 13.76; Ru63 2.73 7.47 13.79; Ru64 5.36 3.26 13.82; Ru65 2.62 5.31 15.16; O66 1.04 4.40 15.42; O67 3.92 3.77 15.28; O68 1.39 6.96 15.19; Cl70 4.05 7.98 15.77", "the path's end": "Ru49 4.02 5.34 12.97; Ru52 4.03 9.54 12.98; Ru55 1.37 5.30 12.94; Ru57 5.39 7.43 13.78; Ru60 -0.01 3.27 13.87; Ru61 -0.02 7.34 13.80; Ru62 2.75 3.19 13.77; Ru63 2.67 7.42 13.82; Ru64 5.33 3.24 13.81; Ru65 2.60 5.23 15.20; O66 1.44 3.63 15.24; O67 3.97 3.68 15.28; O68 1.28 6.82 15.20; Cl70 3.89 6.98 16.07"}, "notes_on_the_results": {"doubts": ["In r²SCAN+rVV10 this slab is slightly lower with weak magnetic moments, which are probably an artefact of the functional.", "At saddle 1 none of the step's own bonds is clearly forming or breaking: each is either well beyond a bond's length or little changed by the unstable mode, in which O66 moves most. So it's either a very loose saddle or that of another motion on the way, such as a group's turning. Values that rest on it are this path's, and a better path may lie lower."]}, "run_times": ["search for an adatom's site with the learned potential PET-MAD and D3(BJ), 2 runs (74 atoms): 685 to 820 s each on 16 vCPUs (AMD EPYC).", "r²SCAN+rVV10 relaxation, with the learned potential PET-MAD choosing the steps, 15 runs (69 to 74 atoms): 205 to 4,193 s each on 16 vCPUs (AMD EPYC, AMD EPYC 9755, Intel Xeon, Intel Xeon 6975P-C, Intel Xeon Platinum 8488C).", "r²SCAN+rVV10 single point, with a search for lower electronic states, 17 runs (69 to 74 atoms): 1,438 to 6,494 s each on 16 vCPUs (AMD EPYC, AMD EPYC 9755, Intel Xeon, Intel Xeon 6975P-C, Intel Xeon Platinum 8488C).", "r²SCAN+rVV10 relaxations of a molecule in the DFT code, from several shapes and spins (5 atoms): 1,779 s on 8 vCPUs (Intel Xeon).", "starts for a second search with the learned potential PET-MAD and D3(BJ), 2 runs (74 atoms): 211 to 251 s each on 8 vCPUs (Intel Xeon).", "searches for saddles and their ends with a learned potential, and not DFT, 9 runs (74 atoms): 16 to 79 s each on one shared H100.", "single points on a second search's paths with the learned potential PET-MAD and D3(BJ), 2 runs (74 atoms): 124 to 140 s each on 4 vCPUs (Intel Xeon).", "search for the step's paths with the learned potential PET-MAD and D3(BJ), 2 runs (74 atoms): 1,527 to 1,765 s each on 16 vCPUs (AMD EPYC).", "r²SCAN+rVV10 search for saddles and their ends in the DFT code, with the learned potential PET-MAD choosing the steps, 2 runs (74 atoms): 8,741 to 18,697 s each on 16 vCPUs (AMD EPYC 9755, Intel Xeon 6975P-C).", "relaxations with the learned potential PET-MAD and D3(BJ) (69 atoms): 382 s on 8 vCPUs (AMD EPYC).", "r²SCAN+rVV10 relaxation of a molecule in the DFT code, with the learned potential PET-MAD choosing the steps, 2 runs (5 atoms): 66 to 299 s each on 8 vCPUs (AMD EPYC, Intel Xeon).", "r²SCAN+rVV10 single point of a molecule in the DFT code, with a search for lower electronic states, 2 runs (5 atoms): 41 to 51 s each on 8 vCPUs (AMD EPYC, AMD EPYC 9755).", "rev-vdW-DF2 single point of a molecule in the DFT code, with a search for lower electronic states (5 atoms): 49 s on 8 vCPUs (AMD EPYC).", "RPBE single point of a molecule in the DFT code, with a search for lower electronic states (5 atoms): 30 s on 8 vCPUs (AMD EPYC).", "rev-vdW-DF2 single point, with a search for lower electronic states, 3 runs (74 atoms): 414 to 1,286 s each on 16 vCPUs (Intel Xeon, Intel Xeon 6975P-C).", "RPBE single point, with a search for lower electronic states, 3 runs (74 atoms): 439 to 638 s each on 16 vCPUs (AMD EPYC 9755, Intel Xeon 6975P-C).", "rev-vdW-DF2 single points on 3 structures in the DFT code, with a search for lower electronic states (74 atoms): 1,206 s on 16 vCPUs (Intel Xeon).", "RPBE single points on 3 structures in the DFT code, with a search for lower electronic states (74 atoms): 1,559 s on 16 vCPUs (Intel Xeon 6975P-C).", "r²SCAN+rVV10 force constants by finite differences in the DFT code, 5 runs (69 to 74 atoms): 3,920 to 11,167 s each on 16 vCPUs (AMD EPYC, AMD EPYC 9755, Intel Xeon, Intel Xeon 6975P-C).", "r²SCAN+rVV10 force constants by finite differences in the DFT code (5 atoms): 326 s on 8 vCPUs (AMD EPYC).", "search for paths from an adatom's other sides with the learned potential PET-MAD and D3(BJ) (74 atoms): 755 s on 16 vCPUs (Intel Xeon).", "relaxations with a learned potential, and not DFT (74 atoms): 1 s on one shared H100.", "r²SCAN+rVV10 rough relaxation of a proposed saddle across its mode in the DFT code, with the learned potential PET-MAD choosing the steps, 7 runs (74 atoms): 1,306 to 2,105 s each on 16 vCPUs (AMD EPYC 9755, Intel Xeon 6975P-C).", "r²SCAN+rVV10 rough relaxation of a proposed minimum in the DFT code, with the learned potential PET-MAD choosing the steps, 2 runs (74 atoms): 1,515 to 1,846 s each on 16 vCPUs (AMD EPYC 9755)."]}